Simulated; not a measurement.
{"formula": "Tl2U3WO12", "space_group": "P-1", "property": "electric field gradients and quadrupole couplings", "method": {"name": "r²SCAN+U (U = 1 eV on uranium and 3 eV on W)", "program": "dft", "known_error": "In our tests on 74 crystals, none a known magnet or with a U, 83 quadrupole couplings lay typically 10% from the measured ones, but small ones can be far off, and in four salts with nearly degenerate d orbitals Fe's Mössbauer splittings were mostly 1.6 to 3 times too large."}, "notes": ["The gradients are for atoms at rest. Vzz is the tensor's principal value of largest size. A coupling is the size of eQVzz/h, for the isotope's tabulated quadrupole moment Q (Stone, IAEA, INDC(NDS)-0833, 2021). A site's number counts its element's sites in the structure's order.", "Spin–orbit coupling is left out, which can move the gradients at and beside Tl, U and W. In our tests it moved some heavy elements' by next to nothing, and Bi's in Bi₂Se₃ by over half.", "We haven't compared a gradient at Tl and W with measurement, so the known error doesn't cover it.", "The gradients are those of the magnetic state, whose order, uneven filling of the orbitals or slight distortion can give a site a gradient or an asymmetry that the structure's symmetry forbids. Where it makes a site's atoms differ, the largest is given. An NQR line leaves out the hyperfine field of that order, which would split it.", "The remaining notes are on the crystal's structure and ground state.", "The ground state's moments on uranium are the spins alone, without the orbital moments that spin–orbit coupling brings. The real moments on uranium, and their order, may be quite different, or they may vanish.", "In our tests on UO₂, CeO₂ and CeF₃, the gap in r²SCAN+U was about 1 to 3 eV too narrow (against the measured gaps in Chen and Kaltsoyannis, J. Phys. Chem. C 126, 11426, 2022; Lukens et al., Chemical Science, 2023; and Itoh et al., Journal of Luminescence, 2009).", "With spin–orbit coupling a gap in r²SCAN+U is usually too narrow, so it needn't be nearer the real one than the gap without.", "r²SCAN+U can choose the wrong magnetic order, or give one to a crystal that really has none.", "With a U, an order of the d orbitals can distort a crystal far more than it really does."], "caution": "Some of these results are doubtful; see the notes after them.", "structure": {"cell": {"a": 7.716, "b": 7.734, "c": 7.744, "alpha": 61.52, "beta": 61.14, "gamma": 62.12}, "sites": [["Tl", "2i", 0.1847, 0.6953, 0.4644], ["U", "1a", 0, 0, 0], ["U", "1e", 0.5, 0.5, 0], ["U", "1f", 0.5, 0, 0.5], ["W", "1d", 0.5, 0, 0], ["O", "2i", 0.1777, 0.0623, 0.6807], ["O", "2i", 0.1974, 0.675, 0.0765], ["O", "2i", 0.2117, 0.0476, 0.0655], ["O", "2i", 0.4431, 0.9404, 0.2898], ["O", "2i", 0.446, 0.3242, 0.3112], ["O", "2i", 0.4492, 0.2857, 0.9406]], "relaxed_in": "r²SCAN+U (U = 1 eV on uranium and 3 eV on W)", "starting_structure": "a calculated one from the Alexandria database"}, "values": {"sites": {"Tl": {"Vzz_1e21_V_per_m2": 3.9, "asymmetry": 0.87}, "U1": {"Vzz_1e21_V_per_m2": null}, "U2": {"Vzz_1e21_V_per_m2": null}, "U3": {"Vzz_1e21_V_per_m2": null}, "W": {"Vzz_1e21_V_per_m2": -7.67, "asymmetry": 0.53}, "O1": {"Vzz_1e21_V_per_m2": -1.38, "asymmetry": 0.89, "Vzz_axis": "along b", "isotope": "17O", "quadrupole_coupling_size_MHz": 0.857, "highest_NQR_line_MHz": 0.231}, "O2": {"Vzz_1e21_V_per_m2": 2.26, "asymmetry": 0.24, "Vzz_axis": "towards a neighbouring U", "isotope": "17O", "quadrupole_coupling_size_MHz": 1.4, "highest_NQR_line_MHz": 0.414}, "O3": {"Vzz_1e21_V_per_m2": 1.99, "asymmetry": 0.32, "Vzz_axis": "at 15° to its shortest bond (to W)", "isotope": "17O", "quadrupole_coupling_size_MHz": 1.23, "highest_NQR_line_MHz": 0.363}, "O4": {"Vzz_1e21_V_per_m2": -2.16, "asymmetry": 0.9, "Vzz_axis": "at 90° to its shortest bond (to W)", "isotope": "17O", "quadrupole_coupling_size_MHz": 1.34, "highest_NQR_line_MHz": 0.359}, "O5": {"Vzz_1e21_V_per_m2": 1.99, "asymmetry": 0.97, "Vzz_axis": "at 14° to its shortest bond (to U)", "isotope": "17O", "quadrupole_coupling_size_MHz": 1.23, "highest_NQR_line_MHz": 0.328}, "O6": {"Vzz_1e21_V_per_m2": 2.38, "asymmetry": 0.45, "Vzz_axis": "along b", "isotope": "17O", "quadrupole_coupling_size_MHz": 1.47, "highest_NQR_line_MHz": 0.425}}}, "ground_state": {"method": "r²SCAN+U", "program": "dft", "energy_above_hull_meV_per_atom": 49, "magnetic_order": "antiferromagnetic"}, "notes_on_the_results": {"notes": ["In 10²¹ V/m², Vzz comes out as +28.1 (asymmetry 0.94) at U1, −23.6 (asymmetry 0.82) at U2 and +5.8 (asymmetry 0.29) at U3. That isn't given as a value, since the f shell may be partly filled, and this calculation can't be relied on for which of its orbitals are filled.", "By Löwdin's projections, O2's p orbital along the axis of Vzz holds 1.50 electrons, and the two across it 1.61 each on average; O4's p orbital along the axis of Vzz holds 1.67 electrons, and the two across it 1.60 each on average; O6's p orbital along the axis of Vzz holds 1.56 electrons, and the two across it 1.64 each on average. These counts move charge from anions to cations, so they compare only between sites with like neighbours, and to about 0.03 electron. In our tests an imbalance of under 0.2 electron followed the gradient poorly.", "Where the asymmetry is near 1, Vzz's sign and axis say little.", "The remaining notes are on the crystal's structure and ground state.", "The crystal's relaxation began in space group R-3m with 18 atoms in the primitive cell, and didn't keep that symmetry.", "The electrons with a U may settle in several states, and this is the lowest that a search found in this cell.", "The ground state's band edges weren't searched for again with spin–orbit coupling, so its gap with that may be too wide."]}, "run_times": {"this_property": ["r²SCAN+U single point with electric field gradients (36 atoms, 72 k-points, spin-polarised): 4.8 min on 16 vCPUs (Intel Xeon).", "r²SCAN+U single point (36 atoms, 72 k-points, spin-polarised): 2.9 min on 16 vCPUs (AMD EPYC).", "Together these used 2.1 vCPU-hours."]}}